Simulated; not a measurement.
{"film": "amorphous In–Ga–Zn oxide (In:Ga:Zn = 2:1:1)", "defect": "an oxygen vacancy", "series": "Oxygen vacancies in amorphous In–Ga–Zn oxide (In:Ga:Zn = 2:1:1), from site to site", "method": "Plane-wave PAW DFT in our DFT code, at the one k-point (¼, ¼, ¼) and at the film's own fixed lattice. r²SCAN found the structures, with the middle of a smooth cutoff at 330 eV in the searches and then at 540 eV. HSE06, DD-PBE0 and HISS are single points at those structures, at 510 eV. DD-PBE0 has 1/ε∞ = 0.267 of exact exchange, by the film's calculated ε∞, and HISS is a double range-separated hybrid. An even number of electrons was relaxed without spin, and then tested for a lower magnetic state in r²SCAN, but in the hybrids only at saddles with a narrow gap. \"HSE06, relaxed\" is no single point, but has each structure converged again in HSE06. At each charge DFT relaxed starting structures about the site, and for a full shell that stayed there a learned potential proposed more. The lowest form at the site was taken, which needn't be the lowest in the cell. Where hops were searched, it then settled, step by step, into any lower minimum that it reaches with its electrons kept, either over less than 0.2 eV or, if that minimum is no hop away, by a way no higher than its lowest hop. Values are for the settled form unless they say otherwise. A vacancy lies at that O site of the perfect film which is left over when all O are matched to those by the least movement, so it can move while trapped electrons stay on some of the same metals. An ionised one often settles at another site, and its main level then includes that move. Annealing, which wasn't done, would let an ionised one find lower sites and the glass close up further about it, and so raise its levels. A formation energy has the Fermi level at the conduction edge, counts O from ½O₂ and H from ½H₂ at rest, and has Kumagai and Oba's correction for a charge's images. A level (q/q′) is the Fermi level at which those charges tie. Levels are counted from the same method's conduction edge in the perfect cell, with its atoms at rest, so a negative one is in the gap and a positive one in the band. That edge is at Γ, from a 2×2×2 mesh. Electrons that spread over more than a quarter of the atoms are the band's, and give no value. Atoms' shares and charges, lengths and harmonic wavenumbers are r²SCAN's. A free energy adds the ideal gas and three modes for each atom that comes or goes, and no other change in the film's vibrations or edges. To see whether the glass itself had relaxed, each full shell's form was undone, with any missing O put back in the best of up to 25 holes. A form one hop away wasn't, and may include such a gain. It's the end of one of the lowest few hops, and others may end lower. In, Ga and Zn count as bonded to O within 2.65, 2.35 and 2.5 Å, and to H within 2.45, 2.2 and 2.25. A bond to O is broken or made if it passes that by 0.15 Å on both sides. Coordinates are in Å from the O, the vacant site, the H or the middle of two H.", "film's_making": "The film is modelled by 8 cubic, periodic and stoichiometric cells of 171 atoms, with no surface and no hydrogen of their own. A learned potential cooled each from a melt, at 10 K/ps from 1,900 to 700 K, at no pressure. r²SCAN relaxed the cells to zero pressure, though a cube keeps a shear stress of about 1 GPa, and aged them: it put a vacancy (neutral, and +2) or a proton at each O, or a hydride beside each metal atom, relaxed, undid that and relaxed again, and kept any form that was over 0.04 eV lower with no O–O or metal–metal bond. A wider search can still find lower ones. A sputtered or ALD film isn't made so, and its structure may differ.", "known_errors": "At 34 sites r²SCAN's search was repeated with twice the effort and another seed. Of their 60 forms, 49 kept their energy within 0.05 eV. Seven came out lower, by up to 0.4 eV (about 30% of r²SCAN's gap), and four higher, by up to 0.75. Forms in five compositions were relaxed again in cells eight times as large, in r²SCAN at the lower cutoff and with no new search. Some bare vacancies then gave their electrons to the band, and fell by 0.4 to 1.5 eV (30% of r²SCAN's gap or more), so the small cell can hold forms that a film wouldn't. They were all three neutral ones whose filled level lay within 0.3 eV of the conduction edge, three of 13 from there to 0.7, and seven of nine at +1 within 0.6, but none of 13 deeper forms. With electrons kept at the defect, 39 levels moved by 0.05 eV (root mean square; 4% of that gap), and 81 formation energies by 0.06, but 20 others, in which more than five atoms move over 0.5 Å, by 0.18 (15%). At the same structures, 16 r²SCAN levels differed in VASP by 0.04 eV, and 40 formation energies by 0.07 (root mean squares; 3 and 5% of the gap). From each method's conduction edge, 29 levels lay on average 0.57 eV higher in r²SCAN than in the RPA with G₀W₀'s edge, and 0.40 higher in HSE06 (19 and 14% of G₀W₀'s gap). DD-PBE0's and HISS's differed from the RPA's by 2 and 5% of it (root mean squares), though their gaps are 17% wider. Where the ionised vacancy barely stays at its site, how far it settles depends on the search. ", "lab_check": "We found no measured thermodynamic level or formation energy of this defect in an amorphous film, so those and their trends with composition are unchecked. In crystalline ZnO, each method makes the vacancy deep, with no stable +1 charge, as is observed. Its filled level's depth there was 32% (1.0 eV) less than its absorption peak's energy in HSE06, which misses our bar of 0.8 eV, and 9 to 11% less in DD-PBE0 and HISS. With no bar set, 53 neutral vacancies' filled levels in amorphous InGaZnO₄ were compared with the mean optical depths of states in two sorts of transistor, which were put down to vacancies only by comparison with DFT. On average HSE06's were 17 and 31% too shallow, DD-PBE0's 36 and 13% too deep, and HISS's within 15%. HSE06's gap of amorphous InGaZnO₄ is 21% under measured ones, and DD-PBE0's and HISS's are 8 to 9% over.", "cell": {"atoms": "In36 Ga18 Zn18 O99", "side_Å": 12.94, "film's_density_g/cm³": 6.1}, "site": "cell 8, site 152 (In3Zn), an O that was chosen at random, apart from its cell's others", "that_O_in_the_perfect_film": {"its_metals_(and_how_many_O_each_has)": "Zn at 1.98 Å (5 O), In at 2.07 Å (6 O), In at 2.15 Å (7 O), In at 2.28 Å (6 O)", "Bader_charge_e": -1.29, "electron's_potential_energy_over_the_mean_at_O_eV": 0.33, "atoms_within_3.5_Å_xyz": "O 0.00 0.00 0.00; Zn -1.61 0.91 -0.73; In 1.55 -1.35 -0.22; In 0.13 1.03 1.88; In 1.21 1.76 -0.82; O -0.61 2.44 0.28; O 2.27 -0.46 1.62; O -0.23 1.74 -2.32; O 2.68 0.28 -1.17; O 0.29 -2.65 -1.52; O -1.99 -0.46 -2.29; O -1.94 -2.41 0.10; O -1.92 0.39 2.46; O 2.04 2.07 1.24; Ga -1.51 -2.17 -1.76; O 1.08 -2.95 1.14; Ga -0.74 -3.13 1.30"}, "cell's_gap_eV": {"r²SCAN": 1.18, "HSE06": 2.25, "DD-PBE0": 3.1, "HISS": 3.16, "HSE06, relaxed": 2.33}, "calculated_static_permittivity_in_the_correction": 13.8, "charges": [{"charge": "+2", "starting_structures": "27, of which 3 went to another place or bonding", "has_settled_at_another_O_site": {"its_metals_(and_how_many_O_each_has)": "In at 2.04 Å (6 O), Zn at 2.09 Å (5 O), In at 2.23 Å (6 O), In at 2.26 Å (7 O)", "Bader_charge_e": -1.28, "electron's_potential_energy_over_the_mean_at_O_eV": 0.88}, "from_the_chosen_site_Å": 2.53, "film's_change": {"furthest_move": "O by 2.28 Å", "move_over_0.5_Å": "2 O, 1 Zn and 1 Ga", "bonds_broken": "1 In–O, 1 Ga–O and 2 Zn–O", "bonds_made": "1 In–O, 1 Ga–O and 1 Zn–O"}, "atoms_within_3.5_Å_xyz": "In -0.87 1.63 1.15; O 0.61 -2.18 -0.28; O 0.18 0.35 2.39; In 1.93 -0.73 -1.26; In 0.87 -1.52 1.70; O 0.39 -0.49 -2.55; O -2.42 -0.93 -0.45; O 2.56 -0.34 0.82; O 1.11 2.53 0.37; Zn -1.28 -2.52 -0.73; O -1.26 -2.01 2.27; Ga -0.06 1.12 -3.27; O -2.27 2.63 -0.08", "formation_energy_eV": {"r²SCAN": 1.58, "HSE06": 1.72, "DD-PBE0": 2.48, "HISS": 2.75, "HSE06, relaxed": 1.78}, "of_which_the_images'_correction_in_r²SCAN_eV": 0.38, "formation_energy_at_the_chosen_site,_before_it_settles_eV": {"r²SCAN": 2.87, "HSE06": 3.06, "DD-PBE0": 3.84, "HISS": 4.19, "HSE06, relaxed": 3.13}}, {"charge": "+1", "starting_structures": "3, of which 1 gave electrons to the conduction band", "trapped_electrons": {"of_the_highest_filled_level": "In with 4 O has 24% (and gains 0.53 e), In with 5 O has 8% (and gains 0.18 e)", "closest_of_those_metals": "In–In at 3.14 Å, against 3.18 in the perfect film"}, "film's_change": {"furthest_move": "O by 0.91 Å", "move_over_0.5_Å": "1 O", "bonds_broken": "1 In–O and 1 Zn–O", "bonds_made": "1 Zn–O"}, "trapped_electrons'_Kohn–Sham_level_eV": {"r²SCAN": -0.75, "HSE06": -1.33, "DD-PBE0": -2.11, "HISS": -1.93, "HSE06, relaxed": -1.31}, "formation_energy_eV": {"r²SCAN": 3.3, "HSE06": 3.42, "DD-PBE0": 3.85, "HISS": 4.39, "HSE06, relaxed": 3.46}, "of_which_the_images'_correction_in_r²SCAN_eV": 0.14}, {"charge": "0", "starting_structures": "76, of which 54 gave electrons to the conduction band and 4 went to another place or bonding", "trapped_electrons": {"of_the_highest_filled_level": "In with 4 O has 22% (and gains 0.81 e), In with 5 O has 11% (and gains 0.33 e)", "closest_of_those_metals": "In–In at 2.89 Å, against 3.18 in the perfect film"}, "film's_change": {"furthest_move": "O by 1.16 Å", "move_over_0.5_Å": "1 O", "bonds_broken": "1 In–O and 1 Zn–O", "bonds_made": "1 Ga–O and 1 Zn–O"}, "atoms_within_3.5_Å_xyz": "In 1.31 -1.23 -0.26; Zn -1.64 1.02 -0.91; O -0.52 2.06 0.31; In 0.32 1.04 1.97; In 1.36 1.57 -0.95; O 2.20 -0.35 1.65; O -0.22 1.75 -2.33; O -1.94 -2.31 0.14; O -1.96 -0.42 -2.29; O -1.81 0.35 2.43; O 0.17 -2.69 -1.51; O 2.12 2.10 1.18; O 1.03 -2.84 1.11; Ga -1.64 -2.19 -1.78; Ga -0.77 -3.13 1.33", "trapped_electrons'_Kohn–Sham_level_eV": {"r²SCAN": -0.71, "HSE06": -1.31, "DD-PBE0": -2.08, "HISS": -1.86, "HSE06, relaxed": -1.38}, "formation_energy_eV": {"r²SCAN": 2.9, "HSE06": 2.72, "DD-PBE0": 2.78, "HISS": 3.28, "HSE06, relaxed": 2.73}}], "level_(+2/0)_from_the_conduction_edge_eV": {"r²SCAN": 0.66, "HSE06": 0.5, "DD-PBE0": 0.15, "HISS": 0.26, "HSE06, relaxed": 0.47}, "stable_charge_at_the_conduction_edge,_before_any_hop": {"r²SCAN": "+2", "HSE06": "+2", "DD-PBE0": "+2", "HISS": "+2", "HSE06, relaxed": "+2"}, "those_methods_agree_on_it": true, "levels_with_every_charge_at_the_chosen_site_eV": {"(+2/0)": {"r²SCAN": 0.02, "HSE06": -0.17, "DD-PBE0": -0.53, "HISS": -0.46, "HSE06, relaxed": -0.2}, "(+2/+1)": {"r²SCAN": 0.44, "HSE06": 0.36, "DD-PBE0": 0.02, "HISS": 0.21, "HSE06, relaxed": 0.34}, "(+1/0)": {"r²SCAN": -0.41, "HSE06": -0.69, "DD-PBE0": -1.07, "HISS": -1.12, "HSE06, relaxed": -0.73}}, "correlation_energy_U_there,_the_second_electron's_level_less_the_first's_eV": {"r²SCAN": -0.84, "HSE06": -1.05, "DD-PBE0": -1.09, "HISS": -1.33, "HSE06, relaxed": -1.06}, "notes": ["At charge +2, the film doesn't go back once the defect is undone, but in r²SCAN stays 0.21 eV over where it began.", "At charge 0, the first starts gave no form, so further ones moved metals or an O by 1 to 3 Å, and how fast this one arises is unknown."], "note_on_the_runs": "A run of rough relaxations has up to four, with the time of all and the steps of the longest.", "run_times": ["rough r²SCAN relaxations of a search, in our DFT code, 24 runs (170 to 171 atoms): 51 to 628 s each on 8 vCPUs (AMD EPYC).", "relaxations with a learned potential, and not DFT, 2 runs (170 atoms): 6 to 7 s each on one shared H100.", "rough r²SCAN relaxations of a search, in our DFT code, 17 runs (170 to 171 atoms): 84 to 2,404 s each on 4 vCPUs (AMD EPYC, Intel Xeon).", "r²SCAN relaxation and single point, in our DFT code, 7 runs (170 to 171 atoms): 182 to 921 s each on 8 vCPUs (AMD EPYC, Intel Xeon).", "single points in HSE06, DD-PBE0, HISS, with the search for lower states, in our DFT code, 3 runs (170 atoms): 55 to 160 s each on one H100.", "HSE06 relaxation and single point, in our DFT code, 3 runs (170 to 171 atoms): 21 to 29 s each on one H200.", "single points in HSE06, DD-PBE0, HISS, with the search for lower states, in our DFT code, 2 runs (170 to 171 atoms): 37 to 50 s each on one H200.", "HSE06 relaxation and single point, in our DFT code, 2 runs (170 atoms): 28 to 66 s each on one H100.", "the molecule O₂ in each method, in our DFT code (2 atoms): 291 s on 8 vCPUs (AMD EPYC).", "r²SCAN force constants by finite differences, in our DFT code (171 atoms): 285 s on 8 vCPUs (Intel Xeon).", "single points in r²SCAN, HSE06, DD-PBE0, HISS, with the search for lower states, in our DFT code (171 atoms): 142 s on one H100.", "single points in HSE06, with the search for lower states, in our DFT code (171 atoms): 44 s on one H200."]}